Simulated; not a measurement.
{"formula": "SrIr3Al2", "space_group": "P6/mmm", "property": "Bader charges", "method": {"name": "r²SCAN, with Bader's analysis of the density", "program": "our DFT code", "known_error": "In our tests on over 100 crystals, our DFT code's and VASP's mean charges of an element differed by 0.01 e in the median, and by about 0.3 e at most, in perchlorates, where our DFT code's match a calculation with all the electrons."}, "notes": ["A Bader charge is not an oxidation state: in a salt it's usually smaller, and in an alloy it also counts how the atoms share the space.", "Our own script averages the atoms' charges, and gives any maximum of the density on a bond between two like atoms of a non-metal or metalloid to those atoms.", "Electrons between the atoms, as in an electride, count as an atom's unless the density has a maximum there.", "The values leave out spin–orbit coupling."], "values": {"mean_charges_e": {"Sr": 1.4, "Ir": -1.83, "Al": 2.05}, "mean_basin_volumes_Å3": {"Sr": 17.1, "Ir": 25.8, "Al": 5.6}}, "structure": {"cell": {"a": 5.648, "c": 3.826}, "sites": [["Sr", "1a", 0, 0, 0], ["Ir", "3g", 0.5, 0, 0.5], ["Al", "2c", "1/3", "2/3", 0]], "relaxed_in": "r²SCAN", "starting_structure": "a calculated one from the Alexandria database"}, "ground_state": {"method": "r²SCAN", "program": "our DFT code", "energy_above_hull_meV_per_atom": 106, "magnetic_order": "none"}, "run_times": {"this_property": ["Our DFT code, r²SCAN single point with Bader charges (6 atoms, 1,053 k-points): 22 s on 4 vCPUs (Intel Xeon)."]}}